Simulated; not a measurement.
{"formula": "VWMo2", "space_group": "P4/mmm", "property": "relaxed structure and formation energy", "method": {"name": "r²SCAN", "program": "dft", "known_error": "On alloys and other crystals with few anions or none in our tests, it missed measured formation enthalpies by 0.05 eV per atom and volumes by 1.5% on average. Its competing phases and elements may have used any of our builds. Put on one zero, their energies agreed within 0.13 meV per atom in nine of ten, but about one magnetic run in fifty ended in another state."}, "notes": ["A learned potential took the relaxation's first steps, and DFT finished it. No distortion of lower symmetry was looked for, except any that an order of spins or orbitals brings, so the crystal may be unstable against one.", "The values with spin–orbit coupling rest on a further run, with no atom moved. All the others leave it out.", "The hull is built from a list of measured and predicted phases of these elements, in the same method. Most of those were relaxed by a learned potential and then loosely by DFT, which in a few left the potential's cell as it was.", "In our tests the cohesive energies of 22 transition metals missed by 0.4 eV per atom on average, and a compound carries its elements' errors in proportion.", "The states at the Fermi level are averaged over about 0.1 eV.", "The formation energy is relative to bcc V, bcc W and bcc Mo."], "caution": "Some of these results are doubtful; see the notes after them.", "values": {"formation_energy_eV_per_atom": -0.101, "energy_above_hull_meV_per_atom": 10, "cohesive_energy_eV_per_atom": 6.08, "band_gap_eV": 0.0, "states_at_fermi_level_per_eV_per_atom": 0.42, "unenhanced_sommerfeld_coefficient_mJ_per_K2_per_mol_of_atoms": 0.98, "density_g_per_cm3": 11.73, "volume_Å3_per_atom": 15.1, "magnetic_order": "none", "formation_energy_with_spin_orbit_eV_per_atom": -0.096, "band_gap_with_spin_orbit_eV": 0.0, "states_at_fermi_level_with_spin_orbit_per_eV_per_atom": 0.42, "dimensions_of_bonding": 3, "is_polar": false, "nearest_neighbours_Å": {"V–Mo": 2.7, "W–Mo": 2.7}, "neighbours": {"V": "8 Mo at 2.70 Å, 4 W at 3.11 Å and 2 V at 3.12 Å", "W": "8 Mo at 2.70 Å, 4 V at 3.11 Å and 2 W at 3.12 Å", "Mo": "4 V at 2.70 Å, 4 W at 2.70 Å and 6 Mo (4 at 3.11 and 2 at 3.12 Å)"}, "lowest_mixture_of_other_formulas": [{"formula": "V2W3Mo4", "space_group": "P-3m1", "share_of_atoms": 0.75, "formation_energy_eV_per_atom": -0.103, "structure_is_by_analogy": true}, {"formula": "VMo2", "space_group": "I4/mmm", "share_of_atoms": 0.25, "formation_energy_eV_per_atom": -0.131, "structure_is_from": "Alexandria"}], "energy_above_that_mixture_meV_per_atom": 9}, "structure": {"cell": {"a": 4.401, "c": 3.119}, "sites": [["V", "1a", 0, 0, 0], ["W", "1c", 0.5, 0.5, 0], ["Mo", "2e", 0, 0.5, 0.5]], "relaxed_in": "r²SCAN", "before_relaxation": {"source": "a calculated one from the Open Quantum Materials Database", "space_group": "P4/mmm", "cell": {"a": 4.416, "c": 3.127}, "sites": [["V", "1a", 0, 0, 0], ["W", "1c", 0.5, 0.5, 0], ["Mo", "2e", 0, 0.5, 0.5]]}}, "notes_on_the_results": {"notes": ["The crystal lies 10 meV per atom above another structure of this formula, one from OQMD in space group Fm-3m. That structure has a formation energy of −0.111 eV per atom and 15.1 Å³ per atom, and is listed with 4 atoms in its primitive cell. On its own mesh of k-points, that structure's gap is zero in r²SCAN.", "No lower state came from starting with parallel or opposed spins."]}, "run_times": {"relaxation_and_ground_state": ["The learned potential PET-OMat, first guess at the structure, which DFT may not use (4 atoms): 8 s on 4 vCPUs (AMD EPYC).", "r²SCAN single point, 10 runs: from 4 s (4 atoms, 144 k-points, spin-polarised) to 27 s (8 atoms, 256 k-points, spin-polarised, light settings) on 4 vCPUs, summing to 2.1 min.", "r²SCAN relaxation (4 atoms, 588 k-points, 5 steps): 14 s on 4 vCPUs (Intel Xeon).", "r²SCAN relaxation (4 atoms, 3,388 k-points, 5 steps): 17 s on 16 vCPUs (Intel Xeon).", "r²SCAN single point with band energies (4 atoms, 700 k-points, bands at 328 k-points): 8 s on 4 vCPUs (AMD EPYC).", "r²SCAN single point with density of states (4 atoms, 2,662 k-points): 14 s on 4 vCPUs (AMD EPYC).", "r²SCAN+SOC single point with density of states (4 atoms, 2,662 k-points): 13 s on 16 vCPUs (AMD EPYC).", "Together these used 19 vCPU-minutes."]}}